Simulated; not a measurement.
{"formula": "Zr4Ni2In5", "space_group": "P2/m", "property": "orbital make-up of the electronic states", "method": {"name": "r²SCAN, with Löwdin's projections of the states", "program": "our DFT code", "known_error": "In our tests on 61 crystals, our DFT code and VASP agreed within 0.05 eV on a centre and 1 point on a share nine times in ten, but another choice of orbitals often changes a share by 10 to 60% of itself, and typically moves a centre by 0.1 eV, or by 0.3 for an early metal's d and 0.7 for a metal's p."}, "notes": ["Our DFT code projects the states on free atoms' orbitals, made orthogonal by Löwdin's method, and our own script averages over energy, so counts and shares are approximate.", "A shell's centre is the mean energy of the middle 80% of its filled states, over all its element's atoms, and its marks are the means around their 10% and 90% points. Its count includes its share of the bonds, so a formally empty shell has one too.", "Energies are from the Fermi level, and states are counted down to −12 eV, or −17 for Zr 4d, In 5s and In 5p. A shell may have gaps between its marks, so its centre is a mean and needn't be a level. Weight in a distant band can pull a mark far out, and the centre too.", "Densities of states are of both spins, and are converged to about 5%, except beside narrow peaks and in dips. Those at the Fermi level are averaged over about 0.1 eV, so beside a steep edge they take in its tail.", "The rest of the states lies in shells that aren't named, such as most elements' outer s, or in no orbital, as between the atoms. Most metals' empty p shells aren't projected on, so their neighbours' counts and shares take in part of that weight.", "These states are calculated without spin–orbit coupling, which would split In 5p."], "structure": {"cell": {"a": 7.465, "b": 3.336, "c": 9.004, "beta": 94.53}, "sites": [["Zr", "2m", 0.2934, 0, 0.5619], ["Zr", "2m", 0.3146, 0, 0.1556], ["Ni", "2n", 0.4262, 0.5, 0.3709], ["In", "1b", 0, 0.5, 0], ["In", "2n", 0.041, 0.5, 0.3328], ["In", "2n", 0.3441, 0.5, 0.8581]], "relaxed_in": "r²SCAN", "starting_structure": "a calculated one, made by putting other elements into a structure from the Materials Project or the Crystallography Open Database and relaxing it with the learned potential PET-OMat"}, "values": {"filled_shells": {"Zr 4d": {"electrons_per_atom": 3.1, "centre_eV": -2.19, "lower_mark_eV": -5.0, "upper_mark_eV": -0.4}, "Ni 3d": {"electrons_per_atom": 8.8, "centre_eV": -2.58, "lower_mark_eV": -3.5, "upper_mark_eV": -1.4}, "In 5s": {"electrons_per_atom": 1.1, "centre_eV": -6.03, "lower_mark_eV": -8.5, "upper_mark_eV": -2.5}, "In 5p": {"electrons_per_atom": 2.2, "centre_eV": -2.94, "lower_mark_eV": -6.8, "upper_mark_eV": -0.7}}, "states_at_the_fermi_level_per_eV_per_atom": 0.45, "mean_states_per_eV_per_atom_in_ranges_from_the_fermi_level": {"−1.5 to 0 eV": 0.63, "−0.3 to 0 eV": 0.47, "0 to 0.3 eV": 0.6, "0 to 1.5 eV": 0.64}, "shares_at_the_fermi_level_percent": {"Zr 4d": 59, "Ni 3d": 17, "In 5p": 17, "In 5s": 2, "the rest": 6}, "states_at_the_fermi_level_per_eV_per_atom_of_its_element": {"Zr 4d": 0.72, "Ni 3d": 0.41, "In 5s": 0.018, "In 5p": 0.16}}, "ground_state": {"method": "r²SCAN", "program": "our DFT code", "energy_above_hull_meV_per_atom": 13, "magnetic_order": "none"}, "notes_on_the_results": {"notes": ["Within 1.5 eV of the Fermi level the density of states, per eV and atom and averaged over about 0.1 eV, is highest (1.05) at the upper end of that range. Within 1.5 eV of the Fermi level it is lowest (0.33) at +0.65 eV."]}, "run_times": {"this_property": ["Our DFT code, r²SCAN single point with density of states (11 atoms, 220 k-points, 1,440-point k-mesh for the density of states): 48 s on 16 vCPUs (AMD EPYC)."]}}